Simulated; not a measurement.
{"formula": "RbBaPaS4", "space_group": "I4mm", "property": "electric field gradients and quadrupole couplings", "method": {"name": "r²SCAN+rVV10", "program": "dft", "known_error": "In our tests on 74 crystals, 83 quadrupole couplings of various elements lay typically 10% from the measured ones, and within 25% four times in five, though small ones can be far off."}, "notes": ["The gradients are for atoms at rest. Vzz is the tensor's principal value of largest size. A coupling is the size of eQVzz/h, for the isotope's tabulated quadrupole moment Q (Stone, IAEA, INDC(NDS)-0833, 2021). A site's number counts its element's sites in the structure's order. The gradients are calculated with harder PAW data than usual, which can change the gradients at elements other than Pa by about a tenth.", "Spin–orbit coupling is left out, which can move the gradients at and beside Pa. In our tests it moved some heavy elements' by next to nothing, and Bi's in Bi₂Se₃ by over half.", "The remaining notes are on the crystal's structure and ground state.", "Few compounds of Pa have been made, so a missing competing phase is likelier than usual.", "The gap in r²SCAN+rVV10 is typically 20 to 30% too narrow, by our tests.", "With spin–orbit coupling a gap in r²SCAN+rVV10 is usually too narrow, so it needn't be nearer the real one than the gap without."], "structure": {"cell": {"a": 5.232, "c": 15.962}, "sites": [["Rb", "2a", 0, 0, 0], ["Ba", "2a", 0, 0, 0.2844], ["Pa", "2a", 0, 0, 0.6394], ["S", "2a", 0, 0, 0.4795], ["S", "2a", 0, 0, 0.8015], ["S", "4b", 0, 0.5, 0.1496]], "relaxed_in": "r²SCAN+rVV10", "starting_structure": "a calculated one from the Alexandria database"}, "values": {"sites": {"Rb": {"Vzz_1e21_V_per_m2": -1.47, "asymmetry": 0.0, "isotope": "87Rb", "quadrupole_coupling_size_MHz": 4.75, "highest_NQR_line_MHz": 2.38}, "Ba": {"Vzz_1e21_V_per_m2": -6.1, "asymmetry": 0.0, "isotope": "137Ba", "quadrupole_coupling_size_MHz": 34.8, "highest_NQR_line_MHz": 17.4}, "Pa": {"Vzz_1e21_V_per_m2": -17.0, "asymmetry": 0.0, "Vzz_axis": "along c (towards a neighbouring S)"}, "S1": {"Vzz_1e21_V_per_m2": -2.34, "asymmetry": 0.0, "isotope": "33S", "quadrupole_coupling_size_MHz": 3.92, "highest_NQR_line_MHz": 1.96}, "S2": {"Vzz_1e21_V_per_m2": -3.57, "asymmetry": 0.0, "isotope": "33S", "quadrupole_coupling_size_MHz": 5.99, "highest_NQR_line_MHz": 2.99}, "S3": {"Vzz_1e21_V_per_m2": 2.77, "asymmetry": 0.09, "isotope": "33S", "quadrupole_coupling_size_MHz": 4.65, "highest_NQR_line_MHz": 2.33}}}, "ground_state": {"method": "r²SCAN+rVV10", "program": "dft", "energy_above_hull_meV_per_atom": 22, "magnetic_order": "none"}, "run_times": {"this_property": ["r²SCAN+rVV10 single point with electric field gradients (7 atoms, 200 k-points, 800 eV cutoff): 2.1 min on 4 vCPUs (Intel Xeon)."]}}